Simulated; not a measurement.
{"formula": "BaMoO4", "space_group": "I4_1/a", "property": "the elastic constants, and the bulk, shear and Young's moduli, in a hybrid", "method": {"name": "small strains in a hybrid, starting from the crystal as relaxed in r²SCANh", "program": "dft", "run_in": "r²SCANh", "as_run": ["The DFT code strained the relaxed crystal in r²SCANh. Its stresses are corrected for a coarse k-mesh by runs of r²SCAN."], "in_general": "The crystal is strained slightly along each independent direction, in the hybrid that relaxed it and its own magnetic order. Each cell's atoms are relaxed on a coarse k-mesh, and r²SCAN's change of stress on a fine one corrects for that, except in a magnetic or correlated insulator, or where a strain nearly closes r²SCAN's gap. The moduli are Hill's means at 0 K. The DFT code relaxes the crystal and each strained cell's atoms, and gives the stresses. Our own scripts combine them and fit the constants."}, "notes": ["The DFT code strained the relaxed crystal in r²SCANh. Its stresses are corrected for a coarse k-mesh by runs of r²SCAN."], "structure": {"origin_choice": 2, "cell": {"a": 5.608, "c": 12.728}, "sites": [["Ba", "4a", 0, 0.25, 0.125], ["Mo", "4b", 0, 0.25, 0.625], ["O", "16f", 0.1202, 0.0182, 0.7023]], "relaxed_in": "r²SCANh", "starting_structure": "a measured one from the Crystallography Open Database"}, "values": {"bulk_modulus_in_GPa": 64, "shear_modulus_in_GPa": 26, "Young's_modulus_in_GPa": 69}, "notes_on_the_results": {"notes": ["Elastic constants in GPa (atoms relaxed under strains of about 1%, x along a and y in the plane of a and b): C₁₁ = 99.6, C₁₂ = 57.0, C₁₃ = 45.7, C₃₃ = 87.5, C₄₄ = 29.2, C₆₆ = 34.8, C₁₆ = −11.7.", "A polycrystal, by Hill's mean: bulk modulus 64.4 GPa, shear modulus 26.3 GPa, Young's modulus 69.5 GPa, Poisson's ratio 0.32.", "Held at the hybrid's lattice and not its own, and with its atoms relaxed, r²SCAN gives a bulk modulus of 65.2 GPa and a shear modulus of 26.0 GPa."]}, "run_times": {"this_calculation": ["r²SCAN relaxation in a fixed cell for the elastic constants, 5 runs (12 atoms, 5×5×5 k-mesh): from 17 s (4 steps) to 35 s (6 steps) on 16 vCPUs (AMD EPYC), summing to 2.2 min.", "r²SCANh relaxation in a fixed cell for the elastic constants, 4 runs (12 atoms, 16 k-points): from 46 s (3 steps) to 3.1 min (4 steps) on 16 vCPUs (AMD EPYC), summing to 6.8 min.", "r²SCAN single point for the elastic constants, 8 runs (12 atoms): from 3 s (16 k-points) to 12 s (5×5×5 k-mesh) on 4 vCPUs (AMD EPYC), summing to 55 s.", "Together these used 2.5 vCPU-hours."]}}